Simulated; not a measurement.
{"formula": "Ce3Ni2Sn7", "space_group": "Cmmm", "property": "orbital make-up of the electronic states", "method": {"name": "r²SCAN, with Löwdin's projections of the states", "program": "our DFT code", "known_error": "In our tests on 61 crystals, our DFT code and VASP agreed within 0.05 eV on a centre and 1 point on a share nine times in ten, but another choice of orbitals often changes a share by 10 to 60% of itself, and typically moves a centre by 0.1 eV, or by 0.3 for an early metal's d and 0.7 for a metal's p."}, "notes": ["Our DFT code projects the states on free atoms' orbitals, made orthogonal by Löwdin's method, and our own script averages over energy, so counts and shares are approximate.", "A shell's centre is the mean energy of the middle 80% of its filled states, over all its element's atoms, and its marks are the means around their 10% and 90% points. Its count includes its share of the bonds, so a formally empty shell has one too.", "Energies are from the Fermi level, and states are counted down to −12 eV, or −17 for Ce 5d, Sn 5s and Sn 5p. A shell may have gaps between its marks, so its centre is a mean and needn't be a level. Weight in a distant band can pull a mark far out, and the centre too.", "Densities of states are of both spins, and are converged to about 5%, except beside narrow peaks and in dips. Those at the Fermi level are averaged over about 0.1 eV, so beside a steep edge they take in its tail.", "The rest of the states lies in shells that aren't named, such as most elements' outer s, or in no orbital, as between the atoms. Most metals' empty p shells aren't projected on, so their neighbours' counts and shares take in part of that weight.", "The d shell of Ce is wide enough to take in part of the neighbours' states, so its weight in the filled states and at the Fermi level can be too high.", "These states are calculated without spin–orbit coupling, which would split Ce 4f and Sn 5p.", "The remaining notes are on the crystal's structure and ground state.", "r²SCAN leaves the 4f electron of trivalent Ce at the Fermi level, which can make an insulator a metal. A partly filled 4f shell has several states in r²SCAN, and a calculation can end in one that is up to 0.1 eV per atom above the lowest.", "r²SCAN can give a metal moments that are too large, or that the real one lacks, and can choose the wrong order."], "caution": "The crystal's structure or ground state is in some doubt; see the notes after the results.", "values": {"filled_shells": {"Ce 5d": {"electrons_per_atom": 2.3, "centre_eV": -2.47, "lower_mark_eV": -7.4, "upper_mark_eV": -0.4}, "Ce 4f": {"electrons_per_atom": 1.2, "centre_eV": -0.52, "lower_mark_eV": -1.4, "upper_mark_eV": -0.2}, "Ni 3d": {"electrons_per_atom": 8.9, "centre_eV": -2.16, "lower_mark_eV": -3.2, "upper_mark_eV": -1.1}, "Sn 5s": {"electrons_per_atom": 1.4, "centre_eV": -7.52, "lower_mark_eV": -9.7, "upper_mark_eV": -3.5}, "Sn 5p": {"electrons_per_atom": 2.6, "centre_eV": -2.91, "lower_mark_eV": -6.8, "upper_mark_eV": -0.8}}, "states_at_the_fermi_level_per_eV_per_atom": 0.42, "mean_states_per_eV_per_atom_in_ranges_from_the_fermi_level": {"−1.5 to 0 eV": 0.75, "−0.3 to 0 eV": 0.57, "0 to 0.3 eV": 0.41, "0 to 1.5 eV": 2.05}, "shares_at_the_fermi_level_percent": {"Ce 4f": 31, "Sn 5p": 25, "Ce 5d": 23, "Ni 3d": 12, "Sn 5s": 5, "the rest": 3}, "states_at_the_fermi_level_per_eV_per_atom_of_its_element": {"Ce 5d": 0.39, "Ce 4f": 0.53, "Ni 3d": 0.31, "Sn 5s": 0.038, "Sn 5p": 0.18}}, "structure": {"cell": {"a": 4.601, "b": 27.496, "c": 4.581}, "sites": [["Ce", "2a", 0, 0, 0], ["Ce", "4j", 0, 0.3153, 0.5], ["Ni", "4i", 0, 0.1279, 0], ["Sn", "2c", 0.5, 0, 0.5], ["Sn", "4i", 0, 0.2184, 0], ["Sn", "4i", 0, 0.4105, 0], ["Sn", "4j", 0, 0.089, 0.5]], "relaxed_in": "r²SCAN", "starting_structure": "a measured one from the Crystallography Open Database"}, "ground_state": {"method": "r²SCAN", "program": "our DFT code", "energy_above_hull_meV_per_atom": 0, "magnetic_order": "ferrimagnetic", "kind_of_order_is_decided_in_this_method": false}, "notes_on_the_results": {"notes": ["Within 1.5 eV of the Fermi level the density of states, per eV and atom and averaged over about 0.1 eV, is highest (5.59) at +1.40 eV. Within 1.5 eV of the Fermi level it is lowest (0.39) at +0.10 eV.", "The remaining notes are on the crystal's structure and ground state.", "The magnetic order is undecided, since the lowest states are too close to rank with confidence.", "A further run with spin–orbit coupling ended with markedly other moments than the ground state's, which may or may not be the coupling's doing."]}, "run_times": {"this_property": ["Our DFT code, r²SCAN single point with density of states (12 atoms, 8×8×8 k-mesh, 3,150-point k-mesh for the density of states, spin-polarised): 9.7 min on 16 vCPUs (AMD EPYC)."]}}